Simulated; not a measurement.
{"formula": "NaLiOsBr6", "space_group": "P-31c", "property": "refractive index and optical absorption", "method": {"name": "r²SCAN+rVV10 by independent particles, moved to HSE06's gap, without excitons, local fields, phonons or spin–orbit coupling", "program": "dft", "known_error": "We have no test on magnets, and in our tests on 54 other crystals with direct gaps over 1.2 eV, it missed the refractive index measured below the gap by 3% on average."}, "notes": ["Spin–orbit coupling, which is left out, may change the gap and this spectrum.", "The onsets share the error of HSE06's gap. In our one test on a magnet of a 4d or 5d metal HSE06's gap was about 2 eV wider than the measured one, and in 44 magnetic insulators of 3d metals it missed by 0.7 eV on average.", "The remaining notes are on the crystal's structure and ground state.", "Without a U, the gap in r²SCAN+rVV10 of a compound with moments on an open d shell can be several times too narrow.", "The magnetic orders were compared without spin–orbit coupling, which is strong on Os, and can change which is lowest.", "r²SCAN+rVV10 can choose the wrong magnetic order, or give one to a crystal that really has none."], "caution": "Some of these results are doubtful; see the notes after them.", "values": {"refractive_index_at_long_wavelengths": 2.26, "electronic_permittivity": 5.13, "refractive_index_at_589_nm": 2.04, "refractive_index_at_589_nm_by_polarisation": {"across c": 1.98, "along c": 2.15}, "birefringence_at_long_wavelengths": 0.111, "birefringence_at_589_nm": 0.653, "abbe_number": null, "onset_of_direct_absorption_at_1_per_μm_eV": 1.4, "onset_above_band_gap_eV": 0.08, "onset_of_direct_absorption_at_10_per_μm_eV": 1.48, "direct_absorption_at_589_nm_per_μm": 2.0, "efficiency_of_an_ideal_solar_cell_0.5_μm_thick_by_direct_absorption_percent": 27.5}, "structure": {"cell": {"a": 6.665, "c": 12.398}, "sites": [["Na", "2b", 0, 0, 0], ["Li", "2c", "1/3", "2/3", 0.25], ["Os", "2d", "2/3", "1/3", 0.25], ["Br", "12i", 0.0206, 0.3695, 0.6339]], "relaxed_in": "r²SCAN+rVV10", "starting_structure": "a calculated one from the Alexandria database"}, "ground_state": {"method": "r²SCAN+rVV10", "program": "dft", "energy_above_hull_meV_per_atom": 32, "magnetic_order": "antiferromagnetic"}, "notes_on_the_results": {"notes": ["Every transition is moved up by 1.00 eV, which makes the least direct gap 1.33 eV, as in HSE06. That is also its band gap.", "The transition across r²SCAN+rVV10's least direct gap is forbidden or nearly so: its Kane energy 2|p|²/m is under 0.01 eV. No transition at that point up to 3.0 eV higher has a mean Kane energy of 1 eV.", "The polarisations' onsets lie close together: their spread, from where one reaches 1 per μm to where all do, is 0.07 eV.", "Up to 8 eV, the mean ε₂, smoothed by 0.1 eV, has 5 peaks, of which the lowest in energy and the most prominent are 3.9 at 1.5 eV, 2.5 at 3.3 eV, 3.8 at 5.3 eV and 4.9 at 7.0 eV.", "Light of 589 nm lies above the direct gap, so the index there is the real part of a complex one, which we haven't tested and which can change fast with the wavelength. The mean index doesn't rise from 656 nm to 486, where it is 2.44 and 2.06, so it has no Abbe number.", "Sunlight (AM1.5G) offers 35.3 mA/cm² above the band gap of 1.33 eV, of which a film 500 nm thick on a mirror, with no reflection at its front, absorbs 29.1. With only the radiative loss of a perfect absorber with that gap, a film's efficiency would be 27.5%. That is as uncertain as the absorption near the edge.", "The shift exceeds the gap that it corrects, so the strength of the absorption near the edge is uncertain. Where that absorption is strong, the index is uncertain too, even at long wavelengths. In a magnet one shift for all transitions is crude, and those within an ion's own shell, which colour many such crystals, are missing. Its magnetic order, with its orbitals, has less symmetry than the given structure, and so adds to any difference between polarisations. Domains, or warmth, would average that part out. If p, d or f levels of Os form a band edge, spin–orbit coupling mixes them, which can brighten a weak or forbidden transition, though not one that parity forbids.", "The order of its spins splits polarisations that the given structure makes alike, so the spread of the onsets is unsure, and the birefringence may owe something to that order.", "The remaining notes are on the crystal's structure and ground state.", "In its magnetic order, a distortion strains the crystal by up to 0.3% and shifts atoms by up to 0.02 Å, which is averaged out in the structure that is given.", "The ground state's band edges weren't searched for again with spin–orbit coupling, so its gap with that may be too wide.", "By the formula's charges, its Os has four 5d electrons, and in an octahedron spin–orbit coupling usually leaves such an ion with no moment (J = 0). So the real crystal may well have no moments on Os, and no order of them. In our tests K₂OsBr₆ and Ba₂YIrO₆ kept their moments even with the coupling, though both are really non-magnetic (Warzanowski et al., doi:10.1103/PhysRevB.108.125120, 2023; and Hammerath et al., arXiv:1707.06027, 2017)."]}, "run_times": {"this_property": ["HSE06 single point with band energies (36 atoms, 6 k-points, bands at 6 k-points, spin-polarised): 3.3 min on 32 vCPUs (Intel Xeon).", "r²SCAN+rVV10 single point with independent-particle optics (36 atoms, 54 k-points, 331 bands, k·p interpolation between the k-points, spin-polarised): 5.6 min on 16 vCPUs (Intel Xeon).", "r²SCAN+rVV10 single point with independent-particle optics (36 atoms, 54 k-points, 1 k-point for the optics, 65 empty bands, spin-polarised): 3.9 min on 16 vCPUs (Intel Xeon).", "Together these used 4.3 vCPU-hours."]}}